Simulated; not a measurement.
{"formula": "KRh2P2", "space_group": "I4/mmm", "property": "electric field gradients and quadrupole couplings", "method": {"name": "r²SCAN", "program": "dft", "known_error": "In our tests on 74 crystals, 83 quadrupole couplings of various elements lay typically 10% from the measured ones, and within 25% four times in five, though small ones can be far off."}, "notes": ["The gradients are for atoms at rest. Vzz is the tensor's principal value of largest size. A coupling is the size of eQVzz/h, for the isotope's tabulated quadrupole moment Q (Stone, IAEA, INDC(NDS)-0833, 2021)."], "caution": "Some of these results are doubtful; see the notes after them.", "values": {"sites": {"K": {"Vzz_1e21_V_per_m2": -1.13, "asymmetry": 0.0, "Vzz_axis": "along c", "isotope": "39K", "quadrupole_coupling_size_MHz": 1.64, "highest_NQR_line_MHz": 0.821}, "Rh": {"Vzz_1e21_V_per_m2": 1.8, "asymmetry": 0.0}, "P": {"Vzz_1e21_V_per_m2": -3.48, "asymmetry": 0.0}}}, "structure": {"cell": {"a": 3.902, "c": 13.153}, "sites": [["K", "2a", 0, 0, 0], ["Rh", "4d", 0, 0.5, 0.25], ["P", "4e", 0, 0, 0.3463]], "relaxed_in": "r²SCAN", "starting_structure": "a measured one from the Crystallography Open Database"}, "ground_state": {"method": "r²SCAN", "program": "dft", "energy_above_hull_meV_per_atom": 0, "magnetic_order": "none"}, "notes_on_the_results": {"notes": ["At Rh and P, a coarser mesh of k-points may change the gradient by up to a quarter, or by 0.04 × 10²¹ V/m² where it is small."]}, "run_times": {"this_property": ["r²SCAN single point with electric field gradients, 2 runs (5 atoms): 11 s (1,944 k-points) and 18 s (3,969 k-points) on 4 vCPUs (AMD EPYC)."]}}